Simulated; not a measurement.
{"formula": "Sr2IrSi", "space_group": "Amm2", "property": "Bader charges", "method": {"name": "r²SCAN, with Bader's analysis of the density", "program": "our DFT code", "known_error": "In our tests on over 100 crystals, our DFT code's and VASP's mean charges of an element differed by 0.01 e in the median, and by about 0.3 e at most, in perchlorates, where our DFT code's match a calculation with all the electrons."}, "notes": ["A Bader charge is not an oxidation state: in a salt it's usually smaller, and in an alloy it also counts how the atoms share the space.", "Our own script averages the atoms' charges, and gives any maximum of the density on a bond between two like atoms of a non-metal or metalloid to those atoms.", "Electrons between the atoms, as in an electride, count as an atom's unless the density has a maximum there.", "The values leave out spin–orbit coupling."], "caution": "The crystal's structure or ground state is in some doubt; see the notes after the results.", "structure": {"cell": {"a": 4.226, "b": 4.835, "c": 10.839}, "sites": [["Sr", "2a", 0, 0, 0], ["Sr", "2b", 0.5, 0, 0.2903], ["Ir", "2a", 0, 0, 0.6906], ["Si", "2b", 0.5, 0, 0.6011]], "relaxed_in": "r²SCAN", "starting_structure": "a calculated one from the Open Quantum Materials Database"}, "values": {"mean_charges_e": {"Sr": 1.31, "Ir": -2.46, "Si": -0.16}, "mean_basin_volumes_Å3": {"Sr": 21.7, "Ir": 40.2, "Si": 27.2}}, "ground_state": {"method": "r²SCAN", "program": "our DFT code", "energy_above_hull_meV_per_atom": 57, "magnetic_order": "none"}, "notes_on_the_results": {"notes": ["The remaining notes are on the crystal's structure and ground state.", "Another structure of this formula, one from Alexandria in space group R3m, lies 52 meV per atom below the crystal."]}, "run_times": {"this_property": ["Our DFT code, r²SCAN single point with Bader charges (4 atoms, 1,920 k-points): 50 s on 4 vCPUs (Intel Xeon)."]}}